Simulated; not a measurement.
{"formula": "YbRu2P2", "space_group": "I4/mmm", "property": "phonon spectrum", "method": {"name": "harmonic phonons by finite displacements in r²SCAN", "program": "The DFT code for the forces and phonopy 4.13 for the interpolation, with our own scripts for the force constants and sums", "known_error": "In our tests on crystals that r²SCAN makes metals without moments, the entropy at 298 K was typically 2% from the measured one and at worst 13% too low (13 crystals), the highest optical frequency at Γ, without any longitudinal shift, typically 4% and at worst 14% (14), and the zone's boundary wasn't tested."}, "notes": ["The force constants are from frozen waves at 10 distinct wavevectors, on a superlattice that is at least 11 Å across.", "The electrons are smeared by 0.15 eV, which weakens any anomaly that comes from the Fermi surface.", "The sums over the modes are given whether or not the crystal survives to each temperature, and leave out anharmonicity, thermal expansion and the electrons' part.", "The k-points can move a metal's low modes far: in our tests a denser mesh raised one by half in one metal, and made a large imaginary one real in another.", "An instability that the Fermi surface causes between the calculated wavevectors could be missed, as could a weak one to a uniform strain.", "The Debye temperature is that of a Debye spectrum with the same mean frequency, and can lie far from the usual one, which rests on the sound waves.", "The dispersion's lines are in the reciprocal axes of the conventional cell, and run from Γ up to the wave that doubles the primitive cell. A point with * is interpolated, which is least sure for the lowest branches, and can make a real mode imaginary.", "Wavevectors q are in the reciprocal axes of the conventional cell.", "The values leave out spin–orbit coupling.", "The remaining notes are on the crystal's structure and ground state.", "r²SCAN binds trivalent Yb too weakly, by about 0.6 eV for each Yb atom beyond its usual error, and divalent YbCl₂ by 0.4, in our tests against measurement. It also puts Yb's filled 4f levels too high, which narrows the gap of a compound of divalent Yb or closes it."], "caution": "The crystal's structure or ground state is in some doubt; see the notes after the results.", "values": {"has_imaginary_modes": false, "highest_frequency_cm-1": 408, "optical_frequencies_at_gamma_cm-1": [104, 104, 137, 153, 231, 231, 332, 337, 337, 358, 358, 402], "frequencies_at_zone_boundary_cm-1": {"q = (1/2, 1/2, 0)": [77, 88, 102, 135, 141, 176, 179, 211, 220, 331, 335, 345, 350, 388, 408], "q = (0, 0, 1)": [81, 81, 88, 88, 111, 122, 166, 218, 218, 324, 324, 356, 356, 358, 371], "q = (1/2, 0, 1/2)": [81, 82, 105, 121, 146, 176, 188, 224, 229, 319, 337, 347, 347, 366, 386]}, "dispersion_cm-1": {"(ζ, 0, 0)": {"ζ = 0": [0, 0, 0, 104, 104, 137, 153, 231, 231, 332, 337, 337, 358, 358, 402], "ζ = 1/4*": [65, 66, 84, 126, 127, 131, 166, 222, 246, 324, 341, 342, 353, 369, 386], "ζ = 1/2": [76, 81, 104, 138, 139, 178, 186, 224, 230, 318, 337, 346, 347, 366, 385], "ζ = 3/4*": [71, 82, 105, 128, 131, 149, 167, 208, 238, 327, 335, 345, 353, 360, 372], "ζ = 1": [81, 81, 88, 88, 111, 122, 166, 218, 218, 324, 324, 356, 356, 358, 371]}, "(ζ, ζ, 0)": {"ζ = 0": [0, 0, 0, 104, 104, 137, 153, 231, 231, 332, 337, 337, 358, 358, 402], "ζ = 1/8*": [46, 46, 73, 103, 127, 133, 155, 234, 236, 325, 337, 342, 360, 361, 394], "ζ = 1/4": [77, 86, 89, 111, 125, 160, 185, 231, 232, 319, 338, 340, 360, 374, 390], "ζ = 3/8*": [79, 89, 103, 129, 129, 169, 200, 213, 220, 324, 336, 340, 355, 391, 396], "ζ = 1/2": [77, 88, 102, 135, 141, 176, 179, 211, 220, 331, 335, 345, 350, 388, 408]}, "(0, 0, ζ)": {"ζ = 0": [0, 0, 0, 104, 104, 137, 153, 231, 231, 332, 337, 337, 358, 358, 402], "ζ = 1/4*": [26, 26, 39, 103, 103, 137, 155, 230, 230, 334, 335, 335, 358, 358, 400], "ζ = 1/2": [50, 50, 72, 99, 99, 135, 159, 226, 226, 332, 332, 340, 358, 358, 393], "ζ = 3/4*": [70, 70, 93, 93, 98, 129, 164, 220, 220, 327, 327, 350, 357, 357, 381], "ζ = 1": [81, 81, 88, 88, 111, 122, 166, 218, 218, 324, 324, 356, 356, 358, 371]}}, "density_of_states": {"bin_width_cm-1": 25, "percent_of_modes": [0, 1, 4, 11, 7, 11, 6, 5, 9, 6, 0, 0, 5, 17, 10, 8, 1]}, "mean_frequency_cm-1": 227, "mean_frequency_by_element_cm-1": {"Yb": 92, "Ru": 199, "P": 324}, "debye_temperature_of_the_mean_frequency_K": 436, "widest_gap_cm-1": 72, "branch_groups": [{"branches": 9, "range_cm-1": [0, 246], "kinetic_energy_percent": {"Ru": 55, "Yb": 33, "P": 12}}, {"branches": 6, "range_cm-1": [318, 408], "kinetic_energy_percent": {"P": 83, "Ru": 17}}], "zero_point_energy_meV_per_atom": 42.3, "vibrational_free_energy_meV_per_atom": {"50 K": 42, "100 K": 39, "200 K": 25, "298 K": 0, "600 K": -115, "1000 K": -326}, "vibrational_entropy_J_per_K_mol_atoms": {"50 K": 2.4, "100 K": 8.3, "200 K": 19.4, "298 K": 27.8, "600 K": 44.2, "1000 K": 56.7}, "isochoric_heat_capacity_J_per_K_mol_atoms": {"50 K": 5.2, "100 K": 12.1, "200 K": 19.6, "298 K": 22.2, "600 K": 24.2, "1000 K": 24.7}, "isochoric_specific_heat_at_298_K_J_per_g_K": 0.254, "mean_on_site_force_constant_N_per_m": {"Yb": 93, "Ru": 272, "P": 201}, "rms_displacement_along_one_axis_at_298_K_Å": {"Yb": 0.077, "Ru": 0.058, "P": 0.065}, "rms_displacement_along_one_axis_at_0_K_Å": {"Yb": 0.034, "Ru": 0.032, "P": 0.044}, "rms_displacement_by_axis_at_298_K_Å": {"Yb": {"c": 0.068, "perpendicular to c": 0.081}, "Ru": {"c": 0.07, "perpendicular to c": 0.051}, "P": {"c": 0.07, "perpendicular to c": 0.062}}}, "structure": {"cell": {"a": 4.031, "c": 9.579}, "sites": [["Yb", "2a", 0, 0, 0], ["Ru", "4d", 0, 0.5, 0.25], ["P", "4e", 0, 0, 0.3719]], "relaxed_in": "r²SCAN", "starting_structure": "a calculated one from the Materials Project"}, "ground_state": {"method": "r²SCAN", "program": "dft", "energy_above_hull_meV_per_atom": 0, "magnetic_order": "none"}, "notes_on_the_results": {"notes": ["The zone's boundary is listed only where a wave doubles the cell. The softest mode there has 87% of its kinetic energy on Yb and 13% on Ru, and moves the atoms mostly perpendicular to c. Yb moves furthest.", "The remaining notes are on the crystal's structure and ground state.", "Spin–orbit coupling takes the ground state's density of states at the Fermi level from 0.45 to 0.75 per eV per atom. So large a change may come from a sharp peak, and is then unreliable."]}, "run_times": {"this_property": ["r²SCAN single point (5 atoms, 1,152 k-points): 19 s on 4 vCPUs (Intel Xeon).", "r²SCAN single point, 35 runs: from 16 s (5 atoms, 1,152 k-points) to 2.1 min (20 atoms, 288 k-points) on 16 vCPUs, summing to 33 min.", "phonopy, phonon spectrum and thermal properties from given force constants (5 atoms): 2 s on 4 vCPUs (Intel Xeon).", "phonopy, phonon density of states from given force constants (5 atoms): 2 s on 4 vCPUs (Intel Xeon).", "phonopy, phonon dispersion from given force constants (5 atoms): 2 s on 4 vCPUs (Intel Xeon).", "Together these used 8.9 vCPU-hours."]}}